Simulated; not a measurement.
{"formula": "Zr2Ti5Co2Rh", "space_group": "P4/mbm", "property": "Bader charges", "method": {"name": "r²SCAN, with Bader's analysis of the density", "program": "our DFT code", "known_error": "In our tests on over 100 crystals, our DFT code's and VASP's mean charges of an element differed by 0.01 e in the median, and by about 0.3 e at most, in perchlorates, where our DFT code's match a calculation with all the electrons."}, "notes": ["A Bader charge is not an oxidation state: in a salt it's usually smaller, and in an alloy it also counts how the atoms share the space.", "Our own script averages the atoms' charges, and gives any maximum of the density on a bond between two like atoms of a non-metal or metalloid to those atoms.", "Electrons between the atoms, as in an electride, count as an atom's unless the density has a maximum there.", "The remaining notes are on the crystal's structure and ground state.", "r²SCAN puts the magnetic metals Cr, Fe and Co too low in energy beside many of their compounds, so one that has been made can seem unstable, most of all where that element is among its competing phases."], "structure": {"cell": {"a": 10.326, "c": 3.069}, "sites": [["Zr", "4g", 0.1777, 0.6777, 0], ["Ti", "2c", 0, 0.5, 0.5], ["Ti", "8j", 0.0588, 0.2044, 0.5], ["Co", "4g", 0.3712, 0.8712, 0], ["Rh", "2a", 0, 0, 0]], "relaxed_in": "r²SCAN", "starting_structure": "a calculated one from the Alexandria database"}, "values": {"mean_charges_e": {"Zr": 0.66, "Ti": 1.01, "Co": -2.12, "Rh": -2.12}, "mean_basin_volumes_Å3": {"Zr": 18.8, "Ti": 12.1, "Co": 20.0, "Rh": 25.3}}, "ground_state": {"method": "r²SCAN", "program": "our DFT code", "energy_above_hull_meV_per_atom": 57, "magnetic_order": "none"}, "run_times": {"this_property": ["Our DFT code, r²SCAN single point with Bader charges (20 atoms, 256 k-points): 18 s on 16 vCPUs (AMD EPYC)."]}}